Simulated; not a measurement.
{"formula": "Sc8P3OS4", "space_group": "R-3m", "property": "electric field gradients and quadrupole couplings", "method": {"name": "r²SCAN", "program": "dft", "known_error": "In our tests on 74 crystals, 83 quadrupole couplings of various elements lay typically 10% from the measured ones, and within 25% four times in five, though small ones can be far off."}, "notes": ["The gradients are for atoms at rest. Vzz is the tensor's principal value of largest size. A coupling is the size of eQVzz/h, for the isotope's tabulated quadrupole moment Q (Stone, IAEA, INDC(NDS)-0833, 2021). A site's number counts its element's sites in the structure's order."], "caution": "Some of these results are doubtful; see the notes after them.", "values": {"sites": {"Sc1": {"Vzz_1e21_V_per_m2": 0.3, "asymmetry": 0.0, "Vzz_axis": "along c", "isotope": "45Sc", "quadrupole_coupling_size_MHz": 1.57, "highest_NQR_line_MHz": 0.337}, "Sc2": {"Vzz_1e21_V_per_m2": 3.18, "asymmetry": 0.06, "Vzz_axis": "along its bonds to O and S", "isotope": "45Sc", "quadrupole_coupling_size_MHz": 16.9, "highest_NQR_line_MHz": 3.62}, "P": {"Vzz_1e21_V_per_m2": 0.37, "asymmetry": 0.72}, "O": {"Vzz_1e21_V_per_m2": 0.75, "asymmetry": 0.0, "isotope": "17O", "quadrupole_coupling_size_MHz": 0.463, "highest_NQR_line_MHz": 0.139}, "S1": {"Vzz_1e21_V_per_m2": -0.24, "asymmetry": 0.0, "isotope": "33S", "quadrupole_coupling_size_MHz": 0.402, "highest_NQR_line_MHz": 0.201}, "S2": {"Vzz_1e21_V_per_m2": 1.68, "asymmetry": 0.23, "isotope": "33S", "quadrupole_coupling_size_MHz": 2.82, "highest_NQR_line_MHz": 1.42}}}, "structure": {"cell": {"a": 7.29, "c": 18.073}, "sites": [["Sc", "6c", 0, 0, 0.2469], ["Sc", "18h", 0.16, 0.84, 0.5765], ["P", "9d", 0.5, 0, 0.5], ["O", "3b", 0, 0, 0.5], ["S", "3a", 0, 0, 0], ["S", "9e", 0.5, 0, 0]], "relaxed_in": "r²SCAN", "starting_structure": "a calculated one from the Alexandria database"}, "ground_state": {"method": "r²SCAN", "program": "dft", "energy_above_hull_meV_per_atom": 89, "magnetic_order": "none"}, "notes_on_the_results": {"notes": ["At P, O, S1 and S2, a coarser mesh of k-points may change the gradient by up to a quarter, or by 0.04 × 10²¹ V/m² where it is small."]}, "run_times": {"this_property": ["r²SCAN single point with electric field gradients, 2 runs (16 atoms): 9 s (9×9×9 k-mesh) and 9 s (7×7×7 k-mesh) on 16 vCPUs."]}}